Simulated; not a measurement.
{"formula": "TiS2", "space_group": "P6_3mc", "property": "lattice thermal conductivity", "of": {"temperature_K": 300}, "method": {"name": "harmonic phonons by finite displacements in r²SCAN+rVV10", "program": "Our DFT code for the forces and phonopy 4.13 for the interpolation, with our own scripts for the force constants and sums", "known_error": "In our tests of r²SCAN, 11 of 136 crystals with a measured structure had an imaginary mode, and in 7 crystals whose lowest mode was at 20i to 73i cm⁻¹, VASP's lay within 9 cm⁻¹ of it."}, "caution": "Some of these results are doubtful; see the notes after them.", "values": {"conductivity_W_per_m_K": null}, "structure": {"cell": {"a": 3.411, "c": 11.697}, "sites": [["Ti", "2b", "1/3", "2/3", 0], ["S", "2a", 0, 0, 0.1205], ["S", "2b", "1/3", "2/3", 0.3801]], "relaxed_in": "r²SCAN+rVV10", "starting_structure": "a calculated one from the Open Quantum Materials Database"}, "ground_state": {"method": "r²SCAN+rVV10", "program": "our DFT code", "energy_above_hull_meV_per_atom": 6, "magnetic_order": "none"}, "notes_on_the_results": {"notes": ["No conductivity was calculated, since the Boltzmann equation needs every phonon to be real.", "With so small a gap the electrons are smeared by 0.15 eV, as a metal's are, which can put some of them across it.", "There are imaginary modes at 2 of the 4 wavevectors that were calculated. The lowest calculated mode is 41i cm⁻¹ at M. It has 89% of its kinetic energy on Ti and 11% on S, and moves the atoms mostly perpendicular to c. Ti moves furthest. So the crystal would distort at 0 K, unless zero-point motion prevents it. Heat can make such a structure stable, which harmonic phonons can't show.", "The remaining notes are on the crystal's structure and ground state.", "The crystal lies 6 meV per atom above another structure of this formula, one from the Materials Project in space group P-3m1.", "In r²SCAN+rVV10, a gap as narrow as this crystal's is often half the real one, or less."]}, "run_times": {"this_property": ["Our DFT code, r²SCAN+rVV10 single point (6 atoms, 1,536 k-points): 20 s on 4 vCPUs (AMD EPYC).", "Our DFT code, r²SCAN+rVV10 single point, 39 runs: from 13 s (6 atoms, 3,872 k-points) to 2.1 min (12 atoms, 1,936 k-points) on 16 vCPUs (AMD EPYC), summing to 41 min.", "phonopy, phonon spectrum and thermal properties from given force constants (6 atoms): 2 s on 4 vCPUs (AMD EPYC).", "phonopy, phonon density of states from given force constants (6 atoms): 1 s on 4 vCPUs (AMD EPYC).", "Together these used 11 vCPU-hours."]}}